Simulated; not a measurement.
{"formula": "Cu3MgCo4O12", "space_group": "Im-3", "property": "Bader charges", "method": {"name": "r²SCAN+U (U = 3 eV on Cu and 2.3 eV on Co), with Bader's analysis of the density", "program": "our DFT code", "known_error": "In our tests on over 100 crystals, our DFT code's and VASP's mean charges of an element differed by 0.01 e in the median, and by about 0.3 e at most, in perchlorates, where our DFT code's match a calculation with all the electrons."}, "notes": ["A Bader charge is not an oxidation state: in a salt it's usually smaller, and in an alloy it also counts how the atoms share the space.", "Our own script averages the atoms' charges, and gives any maximum of the density on a bond between two like atoms of a non-metal or metalloid to those atoms.", "Electrons between the atoms, as in an electride, count as an atom's unless the density has a maximum there.", "The remaining notes are on the crystal's structure and ground state.", "r²SCAN+U can choose the wrong magnetic order, or give one to a crystal that really has none."], "caution": "The crystal's structure or ground state is in some doubt; see the notes after the results.", "values": {"mean_charges_e": {"Cu": 1.31, "Mg": 1.8, "Co": 1.59, "O": -1.01}, "mean_basin_volumes_Å3": {"Cu": 8.3, "Mg": 5.3, "Co": 6.8, "O": 9.8}}, "structure": {"cell": {"a": 7.045}, "sites": [["Cu", "6b", 0, 0.5, 0.5], ["Mg", "2a", 0, 0, 0], ["Co", "8c", 0.25, 0.25, 0.25], ["O", "24g", 0, 0.173, 0.3047]], "relaxed_in": "r²SCAN+U (U = 3 eV on Cu and 2.3 eV on Co)", "starting_structure": "a calculated one from the Alexandria database"}, "ground_state": {"method": "r²SCAN+U", "program": "our DFT code", "energy_above_hull_meV_per_atom": 130, "magnetic_order": "ferrimagnetic"}, "notes_on_the_results": {"notes": ["The remaining notes are on the crystal's structure and ground state.", "The ground state's Fermi level lies about 0.3 eV below a gap of about 0.5 eV, with 1 hole between them for every 20 atoms.", "The crystal comes out as a metal with its U, which suits insulators: a U favours moments, and an order of charges or orbitals that would open a gap can be missed."]}, "run_times": {"this_property": ["Our DFT code, r²SCAN+U single point with Bader charges (20 atoms, 500 k-points, spin-polarised): 2.0 min on 16 vCPUs (Intel Xeon)."]}}